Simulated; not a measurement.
{"step": "MoOCl4* → MoOCl3* + Cl*", "face": "hexagonal MoSi₂(10-11)", "about": "Part of a network of reactions for the thermal atomic layer deposition of MoSi2 on itself. The slab was cut from the crystal at rev-vdW-DF2's lattice (a = 4.612, c = 6.600 Å), and is 6.8 Å thick, with its lowest 45% of atoms held and Si outermost. In rev-vdW-DF2 it had the lowest surface energy, by only 0.7%, of 24 endings of 6 low-index faces that aren't polar, each in its smallest cell, at chemical potentials midway between those of the film's equilibria with its two neighbouring solids. In rev-vdW-DF2's tests of this slab with Cl, CO and an adatom, a finer k-mesh than the energies' moved an energy of adsorption by up to 0.02 eV (1.5%), a wider cell (where the site was the same) by 0.02 eV (1.3%), and more held layers by 0.03 eV (2.0%), where the percentages are of those energies' mean size. The solid MoSi2 of a cycle's reactions is the usual form, against which this one's static energy is +0.028 eV an atom in rev-vdW-DF2. The film is taken to be this form of the crystal, though it may grow in another, or be amorphous.", "method": "Plane-wave PAW DFT in our DFT code. rev-vdW-DF2 made the structures and vibrations, from starts that learned potentials proposed, and r²SCAN+rVV10, optB88-vdW and RPBE are single points on those structures. optB88-vdW is close kin to rev-vdW-DF2, so their agreement shows little, and RPBE has no dispersion, so it binds large fragments too weakly. A star marks what is adsorbed. Each fragment is alone in its cell on a clean face, where a film that grows is crowded and rough. Energies are electronic, with no zero-point energy unless they say so. The slab is Mo18Si42, with its lowest 27 atoms held, in a cell of 1.07 nm² by 22.5 Å, with a dipole correction. Its k-mesh is 2×2 shifted for structures and 3×3 for energies, which are extrapolated from a Gaussian smearing of 0.2 eV. Each energy had a search for lower electronic states. rev-vdW-DF2's also tested for a magnet, and the other methods have spin only where it found one. Wavenumbers are with the slab held still, so by the reduced mass the stretch of a bond to one of its atoms is too low, by up to about half where that atom is much the lighter. Reactants and products are each at their lowest found, and apart, from runs that aren't among those timed here. For a metal complex that any cycle doses, a whole silane, H2, O2, O3 and N2O, that is only among the forms in which it lands from the gas. Free molecules and solids were relaxed in rev-vdW-DF2 too, in cells and meshes of their own, and each method has one cutoff for them and the slab. Atoms count as bonded within 1.22 times the sum of their covalent radii plus 0.1 Å, and hollows of different stacking aren't told apart.", "search": "The learned potential PET-MAD began 18 scans and 40 guesses with the bonds half made, and refined the lowest, which it also tried at 24 other places. Another learned potential climbed from 32 copies of the lowest tops. DFT tried 2 of the lowest paths, and a lower one may exist. Moves between sites and conformers are taken to be faster than the step. One calculator jumped between all these structures, which is the likely cause of any warning on its trajectory's energy.", "known_errors": ["Against 15 barriers of small molecules on Ru, Rh, Ir and NiAl, derived from measurements (three are those of functionals that match molecular beams, one of them RPBE), the mean absolute error was 0.41 eV (46% of the mean size) in rev-vdW-DF2, 0.50 (55%) in r²SCAN+rVV10, 0.35 (39%) in optB88-vdW and 0.16 (18%) in RPBE. On average rev-vdW-DF2 put the 7 from the gas 0.56 eV (77%) too low, the 5 splittings on the surface 0.29 eV (31%) too low and the 3 recombinations 0.28 eV (22%) too high. In rev-vdW-DF2, 29 differences between them of over 0.2 eV (0.87 on average) were 58% off, and 86% had the right sign. So rev-vdW-DF2 missed our pass mark (0.2 eV and 25%, with differences under 50% off and 85% right in sign). RPBE met it. Trends between faces are barely tested. No measured case had a halogen, a precursor or a large ligand, or was on Mo or a silicide.", "In all 26 whole reactions that were checked against tabulated enthalpies (of metal halides, carbonyls and RuO₄), all four methods put the way from the gaseous precursor to the film too far uphill, by a mean 1.6 to 1.9 eV a molecule (47% to 57% of the mean size). Their spread doesn't show this error, and how it's shared among the steps is unknown.", "A random 162 steps were searched again on PET-MAD alone, about three times as hard and from another seed. In rev-vdW-DF2 its top was over 0.1 eV lower (about 14% of a typical barrier) in 24, and that much higher in 11. Only 10 of the lower ones were converged saddles that lead to the products, and those were at most 0.5 eV lower.", "As a test of the program alone, VASP made r²SCAN+rVV10 single points on the same structures for 1099 steps of smaller fragments without spin. Its barriers differed from our DFT code's by a mean 0.004 eV (0.6% of their mean size), and by at most 0.03."], "outcome": "The top is a saddle that was converged on DFT's forces, with a negative curvature along its mode. DFT relaxations from its two sides gave the structures before and after it. Those could stop at 0.05 eV/Å, so either may be a shelf and no true minimum.", "top_above_the_reactants_eV": {"rev-vdW-DF2": 0.13, "r²SCAN+rVV10": 0.17, "optB88-vdW": 0.14, "RPBE": 0.1, "range": "0.07 eV, 52% of their mean size (0.04 eV without RPBE)"}, "top_above_the_free_molecule_eV": {"rev-vdW-DF2": -3.13, "r²SCAN+rVV10": -3.66, "optB88-vdW": -3.12, "RPBE": -1.28, "range": "2.38 eV, 85% of their mean size (0.54 eV without RPBE)", "signs": "agree"}, "reaction_energy_eV": {"rev-vdW-DF2": -0.84, "r²SCAN+rVV10": -0.67, "optB88-vdW": -0.87, "RPBE": -0.74, "range": "0.20 eV, 26% of their mean size (0.20 eV without RPBE)", "signs": "agree"}, "rates": {"about": "By transition-state theory, at kT/h over the highest in free energy of the top and the two sides, with no tunnelling, diffusion or count of equivalent paths. Where two fragments meet, a constant is per site, and is to be multiplied by both coverages. The adsorbate's atoms vibrate harmonically on a rigid slab, with imaginary modes and those under 50 cm⁻¹ raised to that, which understates the entropy of what is loosely bound.", "°C": [200, 300, 400], "forward": {"rev-vdW-DF2_zero_point_change_to_the_top_eV": -0.01, "rev-vdW-DF2_prefactor_over_the_top_at_300_°C_per_s": "7.7e+12", "log10_rate_constant_per_s": {"rev-vdW-DF2": [11.7, 11.9, 12.1], "r²SCAN+rVV10": [11.2, 11.5, 11.7], "optB88-vdW": [11.5, 11.7, 11.9], "RPBE": [11.9, 12.1, 12.3], "range": [0.7, 0.6, 0.6], "range_without_RPBE": [0.5, 0.4, 0.4]}}, "backward": {"rev-vdW-DF2_zero_point_change_to_the_top_eV": -0.01, "rev-vdW-DF2_prefactor_over_the_top_at_300_°C_per_s": "3.7e+12", "log10_rate_constant_per_s": {"rev-vdW-DF2": [2.3, 4.1, 5.4], "r²SCAN+rVV10": [3.7, 5.2, 6.3], "optB88-vdW": [1.8, 3.7, 5.0], "RPBE": [3.7, 5.2, 6.3], "range": [1.9, 1.5, 1.3], "range_without_RPBE": [1.9, 1.5, 1.3]}}, "from_the_gas": {"about": "Of an ideal gas that is trapped at every collision, and then either leaves or takes this step, on 15 sites a nm².", "collisions_per_site_and_s_at_10_Pa": [5100.0, 4600.0, 4300.0], "log10_chance_per_collision": {"rev-vdW-DF2": [0.0, 0.0, 0.0], "r²SCAN+rVV10": [0.0, 0.0, 0.0], "optB88-vdW": [0.0, 0.0, 0.0], "RPBE": [0.0, 0.0, 0.0], "range": [0.0, 0.0, 0.0], "range_without_RPBE": [0.0, 0.0, 0.0]}}}, "in_rev-vdW-DF2": {"apart": {"MoOCl4*": "Mo to 2 Mo and 2 Si; Cl to 1 Si (×3); O to 1 Mo and 1 Si", "MoOCl3*": "Mo to 2 Mo and 3 Si; Cl to 1 Si (×2); O to 1 Mo and 1 Si", "Cl*": "Cl to 1 Mo and 1 Si"}, "along_the_path": {"before": {"eV_against_the_top_on_the_structures_mesh": -0.08, "parting_Mo1–Cl4_Å": 2.68, "bonded": "Mo to 2 Mo and 2 Si; Cl to 1 Si (×3); O to 1 Mo and 1 Si"}, "top": {"eV_against_the_top_on_the_structures_mesh": 0.0, "parting_Mo1–Cl4_Å": 3.38, "bonded": "Mo to 2 Mo and 2 Si; Cl to 1 Si (×3); O to 1 Mo and 1 Si"}, "after": {"eV_against_the_top_on_the_structures_mesh": -0.34, "parting_Mo1–Cl4_Å": 4.02, "bonded": "Mo to 2 Mo and 2 Si; Cl to 1 Si (×2); Cl to 2 Si; O to 1 Mo and 1 Si"}}, "at_the_top": {"bonds_to_the_slab_Å": {"Mo1–Si(s)": [2.45, 2.89], "Mo1–Mo(s)": [2.87, 3.13], "Cl3–Si(s)": [2.21], "Cl4–Si(s)": [2.12], "Cl5–Si(s)": [2.47], "O6–Si(s)": [1.74], "O6–Mo(s)": [2.14]}, "own_bonds_Å": {"Mo1–Cl2": 2.35, "Mo1–Cl3": 2.54, "Mo1–Cl5": 2.46, "Mo1–O6": 1.99}, "bader_charge_e": -2.42, "bader_charges_e": {"Mo1": 1.26, "Cl2": -0.48, "Cl3": -0.64, "Cl4": -0.7, "Cl5": -0.53, "O6": -1.32}, "work_function_eV": {"clean": 5.07, "with_it": 5.6}, "d_band_centre_of_the_bonded_atoms_when_clean_eV": -0.19, "moment_of_the_cell_μB": 0.65, "largest_move_of_a_slab_atom_Å": 0.44, "wavenumbers_cm-1": "19i 43 78 79 89 116 117 150 170 188 213 273 285 305 315 344 410 581", "structure_Å": "Mo1 0.00 0.00 1.10; Cl2 -0.45 0.06 3.40; Cl3 -1.21 -2.19 1.56; Cl4 2.52 -2.11 1.91; Cl5 1.68 1.63 1.86; O6 -1.82 0.56 0.54; Mo(s) 0.38 -1.33 -1.71; Mo(s) -0.93 1.54 -1.14; Si(s) 1.54 1.00 -0.52; Si(s) 2.26 -1.37 -0.05; Si(s) -1.70 -2.57 -0.57; Si(s) -3.42 0.04 0.11"}}, "doubts": ["Some of these results are doubtful; see the notes after them."], "notes_on_the_results": {"doubts": ["On PET-MAD the molecule broke as it landed in 21 of 112 tries, so it probably also has a faster way to split than this one."]}, "run_times": ["a search for a fragment's poses with the learned potential PET-MAD (66 atoms): 892 s on 16 vCPUs (Intel Xeon).", "a search for a step's saddles with the learned potential PET-MAD (66 atoms): 845 s on 16 vCPUs (AMD EPYC).", "rev-vdW-DF2 search for a saddle and its ends in our DFT code, with the learned potential PET-MAD choosing the steps (66 atoms): 654 s on 16 vCPUs (AMD EPYC).", "rev-vdW-DF2 relaxation of a slab in our DFT code (60 atoms): 35 s on 16 vCPUs (Intel Xeon).", "rev-vdW-DF2 single point on a slab in our DFT code, with a search for lower electronic states, 3 runs (60 to 66 atoms): 17 to 266 s each on 16 vCPUs (AMD EPYC, Intel Xeon).", "r²SCAN+rVV10 single point on a slab in our DFT code, with a search for lower electronic states, 2 runs (60 to 66 atoms): 61 to 382 s each on 16 vCPUs (AMD EPYC, Intel Xeon).", "optB88-vdW single point on a slab in our DFT code, with a search for lower electronic states, 2 runs (60 to 66 atoms): 101 to 187 s each on 16 vCPUs (AMD EPYC, Intel Xeon).", "RPBE single point on a slab in our DFT code, with a search for lower electronic states, 2 runs (60 to 66 atoms): 34 to 93 s each on 16 vCPUs (AMD EPYC, Intel Xeon).", "searches for saddles and their ends with a learned potential, and not DFT (66 atoms): 29 s on one shared H100.", "rev-vdW-DF2 force constants of an adsorbate by finite differences in our DFT code (66 atoms): 614 s on 16 vCPUs (Intel Xeon)."]}